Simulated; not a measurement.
{"formula": "VH2Cl6", "space_group": "C2", "property": "refractive index and optical absorption", "method": {"name": "r²SCAN+U+rVV10 by independent particles, moved to HSE06's gap, without excitons, local fields, phonons or spin–orbit coupling", "program": "dft", "known_error": "We have no test on magnets, and in our tests on 54 other crystals with direct gaps over 1.2 eV, it missed the refractive index measured below the gap by 3% on average."}, "notes": ["HSE06 can hold up moments and open a false gap in a compound that is really a metal, as many with one d electron or a mixed valence are.", "The onsets share the error of HSE06's gap. In our tests on 44 magnetic insulators of 3d metals, HSE06 missed the measured gap, mostly an edge of absorption, by 0.7 eV on average, and was usually too wide.", "Coordinates of k are in the reciprocal axes of the conventional cell.", "The remaining notes are on the crystal's structure and ground state.", "In our tests on five chlorides and bromides, the gap in r²SCAN with a U was up to 1.5 eV too narrow.", "r²SCAN+U+rVV10 can choose the wrong magnetic order, or give one to a crystal that really has none.", "A U can give moments to a compound with one d electron that really has none, as it does the metal SrVO₃, and VO₂, whose ions really pair.", "With a U, an order of the d orbitals can distort a crystal far more than it really does."], "caution": "Some of these results are doubtful; see the notes after them.", "structure": {"cell": {"a": 11.885, "b": 15.174, "c": 5.229, "beta": 115.28}, "sites": [["V", "2a", 0, 0, 0], ["V", "2b", 0, 0.3474, 0.5], ["H", "4c", 0.1395, 0.6504, 0.7324], ["H", "4c", 0.1388, 0.6915, 0.2313], ["Cl", "4c", 0.1128, 0.0846, 0.3405], ["Cl", "4c", 0.1151, 0.9164, 0.8827], ["Cl", "4c", 0.1178, 0.2662, 0.8452], ["Cl", "4c", 0.1207, 0.4262, 0.386], ["Cl", "4c", 0.1353, 0.7481, 0.4162], ["Cl", "4c", 0.1376, 0.5942, 0.9201]], "relaxed_in": "r²SCAN+U+rVV10 (U = 1 eV on V)", "starting_structure": "a calculated one from the Alexandria database"}, "values": {"refractive_index_at_long_wavelengths": 1.78, "electronic_permittivity": 3.15, "refractive_index_at_589_nm": 1.85, "refractive_index_at_589_nm_by_polarisation": {"along b": 1.85, "nearly perpendicular to the bc plane": 1.85, "at 8° from c": 1.86}, "birefringence_at_long_wavelengths": 0.034, "birefringence_at_589_nm": 0.011, "abbe_number": null, "onset_of_direct_absorption_at_1_per_μm_eV": 2.26, "onset_above_band_gap_eV": 0.16, "onset_of_direct_absorption_at_10_per_μm_eV": 3.96, "direct_absorption_at_589_nm_per_μm": 0, "efficiency_of_an_ideal_solar_cell_0.5_μm_thick_by_direct_absorption_percent": 6.0}, "ground_state": {"method": "r²SCAN+U+rVV10", "program": "dft", "energy_above_hull_meV_per_atom": 12, "magnetic_order": "ferromagnetic", "kind_of_order_is_decided_in_this_method": false}, "notes_on_the_results": {"notes": ["Every transition is moved up by 1.36 eV, which makes the least direct gap 2.25 eV, as in HSE06. The band gap in HSE06 is 2.10 eV, and without phonons nothing is absorbed between the two.", "The transition across r²SCAN+U+rVV10's least direct gap, at a point near k = (0.43, 0.98, −0.4), is forbidden or nearly so: its Kane energy 2|p|²/m is under 0.01 eV. No transition at that point up to 3.0 eV higher has a mean Kane energy of 1 eV.", "Some polarisation reaches 1 per μm at 2.25 eV, but from 2.47 to 3.14 eV none does, and only at 3.19 eV do they all. The first polarisation lies nearly perpendicular to the bc plane and the last at 12° from c, 75° apart. In between, the strongest absorption falls back to 0.00 per μm, at 2.73 eV.", "Up to 9 eV, the mean ε₂, smoothed by 0.1 eV, has 6 peaks, of which the lowest in energy and the most prominent are 0.49 at 3.3 eV, 1.5 at 4.1 eV, 2.8 at 6.0 eV and 3.5 at 7.6 eV.", "The mean index rises by 0.0052 from 656 to 486 nm, for an Abbe number of 163.3, which doesn't count, since the crystal absorbs at or near those wavelengths.", "Sunlight (AM1.5G) offers 12.6 mA/cm² above the band gap of 2.10 eV, of which a film 500 nm thick on a mirror, with no reflection at its front, absorbs 3.7 by direct transitions. With only the radiative loss of a perfect absorber with that gap, a film's efficiency would be 6.0%. That is as uncertain as the absorption near the edge.", "The shift exceeds the gap that it corrects, so the strength of the absorption near the edge is uncertain. Where that absorption is strong, the index is uncertain too, even at long wavelengths. In a magnet one shift for all transitions is crude, and those within an ion's own shell, which colour many such crystals, are missing.", "A weaker band lies below the main absorption, and the onset at 1 per μm may be either's.", "The remaining notes are on the crystal's structure and ground state.", "The crystal's structure is within 0.1 Å of space group C2/c.", "The crystal's relaxation began in space group C2/c with 18 atoms in the primitive cell, and didn't keep that symmetry.", "The magnetic order is undecided, since the lowest states are too close to rank with confidence.", "The gap depends on the order: in r²SCAN+U+rVV10 and on the same k-points, another state, with opposed spins and no net moment, has a gap that is 0.18 eV wider."]}, "run_times": {"this_property": ["HSE06 single point with band energies (18 atoms, 24 k-points, bands at 5 k-points, spin-polarised): 46 s on 16 vCPUs (AMD EPYC).", "r²SCAN+U+rVV10 single point with independent-particle optics (18 atoms, 96 k-points, 48-point k-mesh for the optics, 147 bands, k·p interpolation between the k-points, spin-polarised): 91 s on 16 vCPUs (Intel Xeon).", "r²SCAN+U+rVV10 single point with independent-particle optics (18 atoms, 96 k-points, 1 k-point for the optics, 37 empty bands, spin-polarised): 2.3 min on 16 vCPUs (Intel Xeon).", "Together these used 74 vCPU-minutes."]}}